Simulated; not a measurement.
{"formula": "Ca8Cu2Al", "space_group": "C2/m", "property": "optical response and colour of a metal", "method": {"name": "r²SCAN", "program": "dft", "known_error": "In our tests on 21 metals, its reflectance near 633 nm missed the measured one by 4 percentage points in the median, but by 19 to 28 in copper, TiN and AuAl₂, and in an earlier test by 38 in VN."}, "notes": ["The spectrum is that of independent particles, without local fields or spin–orbit coupling. The free electrons' damping isn't calculated, but taken as 0.1 eV. The transitions between bands are smeared by 0.1 eV, and their lifetimes, which would smooth peaks and dips, are left out.", "A reflectance is a flat surface's at normal incidence, and the colour is that of its mirror reflection in daylight. They and ε are means over polarisations. The film is free-standing and has that mean ε, and the sunlight is AM1.5G. The sphere is far smaller than the wavelength, and a value for a range is a mean over photon energy.", "The lowest plasmon is taken as the first energy at which ε₁ rises through zero with an ε₂ under 2, or under 5 if that zero is sharp. The strongest peak of energy loss can lie far higher. Over 8 eV ε₁ often grazes zero, so the plasmon can be many eV wide, and another zero could have counted. Its energy hasn't been tested against measurement."], "structure": {"cell": {"a": 9.276, "b": 13.629, "c": 5.657, "beta": 104.35}, "sites": [["Ca", "4g", 0, 0.2406, 0], ["Ca", "4i", 0.3723, 0, 0.1896], ["Ca", "8j", 0.1935, 0.1296, 0.5847], ["Cu", "4h", 0, 0.3168, 0.5], ["Al", "2a", 0, 0, 0]], "relaxed_in": "r²SCAN", "starting_structure": "a calculated one from the Alexandria database"}, "values": {"unscreened_plasma_energy_of_free_electrons_eV": 2.38, "least_unscreened_plasma_energy_over_polarisations_eV": 2.17, "polarisation_of_plasmon_and_onset": "in the direction in which the crystal conducts best", "lowest_plasmon_eV": 9.56, "interband_onset_eV": null, "reflectance_percent": {"450 nm": 59, "550 nm": 66, "633 nm": 65, "650 nm": 66}, "permittivity_at_633_nm": {"ε1": -8.5, "ε2": 9.6}, "interband_ε2": {"0.5 eV": 87, "0.75 eV": 57, "1 eV": 35, "1.25 eV": 23, "1.5 eV": 16, "2 eV": 9.2, "3 eV": 3.4, "5 eV": 3.3}, "plasmonic_quality_−ε1/ε2_at_633_nm": 0.88, "colour_CIELAB": {"L*": 85, "a*": -3, "b*": 6, "C*": 7}, "sunlight_absorbed_by_an_opaque_piece_percent": 33, "daylight_through_a_10_nm_film_percent": 45, "width_of_hyperbolic_range_eV": 0.0, "absorption_of_a_small_sphere_in_water_um2_per_um3": {"400 to 700 nm": 48, "700 to 1350 nm": 5.5}, "mean_interband_ε2_from_800_to_2500_nm": 41}, "ground_state": {"method": "r²SCAN", "program": "dft", "energy_above_hull_meV_per_atom": 88, "magnetic_order": "none"}, "notes_on_the_results": {"notes": ["The free electrons' plasma energy is 2.38 eV (2.5 along b, 2.4 at 5° from a and 2.2 nearly perpendicular to the ab plane). The plasmon is given for light polarised in the direction in which the crystal conducts best. With the transitions between bands, the lowest plasmon lies at 9.56 eV, where that polarisation's ε₁ rises through zero and ε₂, with the free electrons' part, is 0.38.", "For light polarised in the direction in which the crystal conducts best, the ε₂ of the transitions between bands is already over 1 at 0.3 eV, the lowest energy that is looked at, so no onset is given. A clear window, in which it stays under 1 just above the plasmon, is looked for only where the plasmon lies under 5 eV.", "At 633 nm, depending on the polarisation, the reflectance runs from 61 to 69%, a contrast of 8 points.", "The absorption of a small sphere of it in water has no strong, clear peak between 0.5 and 5 eV, but rises to 98 μm² per μm³ by 5 eV. The sphere's plasmon needs ε₁ near −3.5 and a small ε₂.", "From 3.67 eV to 4.04 eV, ε₁ is negative for one polarisation and positive for another, and that is the widest of several such stretches. But to count as hyperbolic it has to be larger in size than ε₂ in both, and no such range is 0.05 eV wide. Within that stretch it comes nearest at 3.84 eV, where ε is −2.0 + 3.1i along c and 0.28 + 3.7i perpendicular to the bc plane."]}, "run_times": {"this_property": ["r²SCAN single point with independent-particle optics (11 atoms, 200 k-points, 100-point k-mesh for the optics, 195 bands, k·p interpolation between the k-points): 98 s on 16 vCPUs (AMD EPYC)."]}}